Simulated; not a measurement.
{"formula": "AgPd3O6", "space_group": "Cmmm", "property": "band gap", "method": {"name": "HSE06, without phonons or spin–orbit coupling", "program": "dft", "known_error": "In our tests HSE06 and r²SCAN disagreed on which magnets are half-metals, as on Co₂MnSi and Co₂FeSi, and we have no test of one spin's gap against measurement."}, "notes": ["HSE06 exaggerates a metal's splitting of the spins, and can make a half-metal of one that really has no such gap, or no moments.", "The calculation keeps the crystal's symmetry, so it could miss a gap that needs orbitals or charges to order, or atoms to pair.", "The remaining notes are on the crystal's structure and ground state.", "Without a U, r²SCAN can turn an insulating oxide or halide with moments into a metal.", "r²SCAN can give a metal moments that are too large, or that the real one lacks, and can choose the wrong order."], "structure": {"cell": {"a": 7.262, "b": 10.221, "c": 3.081}, "sites": [["Ag", "2a", 0, 0, 0], ["Pd", "2b", 0.5, 0, 0], ["Pd", "4f", 0.25, 0.25, 0.5], ["O", "4j", 0, 0.1617, 0.5], ["O", "8p", 0.2012, 0.3711, 0]], "relaxed_in": "r²SCAN", "starting_structure": "a calculated one from the Open Quantum Materials Database"}, "values": {"band_gap_eV": 0.0, "gap_of_one_spin_eV": 1.01, "sizes_of_the_largest_moments_within_atomic_spheres_μB": {"Ag": 0.48, "O": 0.24}}, "ground_state": {"method": "r²SCAN", "program": "dft", "energy_above_hull_meV_per_atom": 0, "band_gap_eV": 0.0, "magnetic_order": "ferromagnetic"}, "notes_on_the_results": {"notes": ["The valence and conduction bands overlap, by at least 0.14 eV.", "It is a half-metal in HSE06: the majority spin has a gap of 1.01 eV, with the Fermi level about 0.1 eV above the gap's lower edge.", "In r²SCAN it isn't a half-metal."]}, "run_times": {"this_property": ["HSE06 single point with band energies, 2 runs (10 atoms, 150 k-points, bands at 9 k-points, spin-polarised): 53 to 54 s each on 16 vCPUs (AMD EPYC).", "PBEsol+U single point, 2 runs (10 atoms, 45 k-points, spin-polarised): 6 s each on 4 vCPUs (AMD EPYC).", "PBEsol+U search for the lowest filling of the orbitals (10 atoms, 45 k-points, spin-polarised, light settings): 6 s on 4 vCPUs (AMD EPYC).", "Together these used 30 vCPU-minutes."]}}